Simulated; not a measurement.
{"guest": "Ta", "face": "tetragonal MoSi₂(112)", "about": "Ta in place of Si, from the face inwards. That bears on whether it gathers at the face of a growing film of MoSi2, or is buried in it. The face was cut from the crystal with a = 3.22, c = 7.87 Å, with Si outermost. Its outer atoms shift off their symmetric places, in patterns that lie within 0.02 eV a cell of one another.", "method": "Plane-wave PAW DFT in VASP 6.6.1, with its usual datasets at 450 eV. rev-vdW-DF2 made the structures, from the proposals of the learned potential PET-MAD. RPBE, BEEF-vdW and r²SCAN+rVV10 are single points on those, with all lengths scaled to each one's own lattice. The face is an ideal one, in a small cell with no other defect, and energies are electronic unless they say otherwise. The slab is Mo20Si48, 10.3 Å thick with its lowest 20 atoms held, in a cell of 0.83 nm² by 24 Å. Its k-mesh is 3×2 shifted for structures and 4×4 shifted for energies, which are extrapolated from a Gaussian smearing of 0.2 eV, and have a dipole correction. The slab's runs have no spin, and each state was tested for a magnet from one start in rev-vdW-DF2. As the clean slab relaxed, an atom moved by 0.34 Å from the ideal cut. Against rev-vdW-DF2's, lengths are +0.5% in RPBE, +0.0% in BEEF-vdW, -0.5% in r²SCAN+rVV10. The guest is counted from solid Ta, and the atom that it replaces from solid Si, which needn't be in equilibrium with this compound.", "search": "One Si atom was replaced in each of 4 of its planes. At each site, PET-MAD relaxed 32 starts up to 1.5 Å off the site, and DFT the lowest one or two that stayed within 2.4 Å of it and left the other atoms on theirs. Any structure in which whole planes of the film had slid was set aside, even if lower, since these values are for the unfaulted film. The guest may be lower between the atoms, on top of the face, or where a neighbour has filled the site, none of which is sought here, and nor is any barrier.", "known_errors": ["Our check against measurements, mostly quoted ones, had only lone atoms in pure metals, with no halogen and only two on a lattice site. It added the interstitials' zero-point energies. For the deepest H's energy against the enthalpy of solution in the bulk, in 14 cases (H), rev-vdW-DF2 was off by a mean 0.11 eV (24% of their mean size), and by 21% in the changes between them, which met our mark. The first figure is 42% in RPBE, 52% in BEEF-vdW and 23% in r²SCAN+rVV10. For the face's state against the deepest, beside the enthalpy of segregation, in 15 cases (C, S, Si and H), rev-vdW-DF2 was off by a mean 0.29 eV (23% of their mean size), and by 56% in the changes between them, which missed our mark. The first figure is 25% in RPBE, 25% in BEEF-vdW and 30% in r²SCAN+rVV10. Those on a lattice site were off by 0.70 eV (50%) and 0.75 eV (79%), against measurements that we had marked beforehand as weak.", "In random samples, the differences between a case's states and tops moved by a mean 0.01 eV (1% of their mean size) and at most 0.10 eV, in 174 cases, with two more k-points each way in rev-vdW-DF2. Lone atoms' formation energies then moved by a mean 0.01 eV (1% of their mean size) and at most 0.14 eV, in 171 cases. The Bader charges' grid wasn't tested.", "Our DFT code, a second code with its own datasets, differed on the energies between states and tops by a mean 0.02 eV (1% of their mean size) and at most 0.14 eV, in 122 cases, and in r²SCAN+rVV10 by a mean 0.02 eV (1% of their mean size) and at most 0.15 eV, in 122 cases. It didn't repeat the formation energies.", "On lattice sites, a larger slab moved those differences in rev-vdW-DF2 by a mean 0.11 eV (13% of their mean size) and at most 0.53 eV, in 18 cases, and the formation energies by a mean 0.09 eV (5% of their mean size) and at most 0.59 eV, in 20 cases.", "Between the atoms, a larger slab moved those differences in rev-vdW-DF2 by a mean 0.08 eV (4% of their mean size) and at most 0.37 eV, in 9 cases, and the formation energies by a mean 0.05 eV (4% of their mean size) and at most 0.20 eV, in 9 cases.", "With three times the starts, on the same potential, 1 of 119 states and 1 of 15 tops were new or over 0.05 eV lower."], "sites": [{"site_under_the_outermost_atoms_Å": 0.0, "the_guest_lies": "in the site", "formation_energy_eV": {"rev-vdW-DF2": 1.44, "RPBE": 1.36, "BEEF-vdW": 1.39, "r²SCAN+rVV10": 1.47, "range": "0.11 eV, 8% of their mean size", "signs": "agree"}, "energy_over_that_at_4.4_Å_eV": {"rev-vdW-DF2": -0.13, "RPBE": -0.2, "BEEF-vdW": -0.21, "r²SCAN+rVV10": -0.21, "range": "0.08 eV, 43% of their mean size", "signs": "agree"}, "in_rev-vdW-DF2": {"move_off_the_site_Å": 0.19, "height_over_the_clean_face's_outermost_atoms_Å": 0.07, "nearest_neighbours_Å": {"Si": [2.59, 2.61, 2.64, 2.94, 2.99], "Mo": [2.6, 2.62]}, "bader_charge_e": 0.75, "largest_move_of_a_film_atom_Å": 0.17, "it_and_its_neighbours_Å": "Ta 0.00 0.00 0.07; Si 0.03 0.04 -2.52; Mo 0.03 -2.28 -1.19; Si -2.25 1.26 -0.32; Mo 0.03 2.29 -1.20; Si 2.29 1.25 -0.32; Si -2.24 -1.04 -1.52; Si 2.29 -1.04 -1.53"}}, {"site_under_the_outermost_atoms_Å": 0.5, "the_guest_lies": "in the site", "formation_energy_eV": {"rev-vdW-DF2": 1.3, "RPBE": 1.22, "BEEF-vdW": 1.21, "r²SCAN+rVV10": 1.25, "range": "0.09 eV, 7% of their mean size", "signs": "agree"}, "energy_over_that_at_4.4_Å_eV": {"rev-vdW-DF2": -0.27, "RPBE": -0.34, "BEEF-vdW": -0.39, "r²SCAN+rVV10": -0.43, "range": "0.16 eV, 45% of their mean size", "signs": "agree"}, "in_rev-vdW-DF2": {"move_off_the_site_Å": 0.41, "height_over_the_clean_face's_outermost_atoms_Å": -0.49, "nearest_neighbours_Å": {"Si": [2.47, 2.67, 2.69, 2.82], "Mo": [2.64, 2.8, 2.85]}, "bader_charge_e": 0.78, "largest_move_of_a_film_atom_Å": 0.44, "it_and_its_neighbours_Å": "Ta 0.00 0.00 -0.49; Si 0.04 -2.05 -1.87; Mo 0.04 0.41 -3.10; Si -2.46 -0.76 0.21; Si 2.50 -0.76 0.18; Mo -2.25 1.53 -1.14; Si 0.04 2.66 -1.41; Mo 2.31 1.52 -1.14"}}, {"site_under_the_outermost_atoms_Å": 2.5, "the_guest_lies": "in the site", "formation_energy_eV": {"rev-vdW-DF2": 1.22, "RPBE": 1.23, "BEEF-vdW": 1.25, "r²SCAN+rVV10": 1.29, "range": "0.07 eV, 6% of their mean size", "signs": "agree"}, "energy_over_that_at_4.4_Å_eV": {"rev-vdW-DF2": -0.35, "RPBE": -0.32, "BEEF-vdW": -0.35, "r²SCAN+rVV10": -0.39, "range": "0.07 eV, 20% of their mean size", "signs": "agree"}, "in_rev-vdW-DF2": {"move_off_the_site_Å": 0.13, "height_over_the_clean_face's_outermost_atoms_Å": -2.38, "nearest_neighbours_Å": {"Si": [2.64, 2.67, 2.71, 2.72, 2.73, 3.09, 3.12, 3.18], "Mo": [2.65, 2.67, 2.68, 2.7, 2.73]}, "bader_charge_e": 0.87, "largest_move_of_a_film_atom_Å": 0.67, "it_and_its_neighbours_Å": "Ta 0.00 0.00 -2.38; Si 0.05 -2.28 -3.72; Mo 0.06 -2.30 -1.06; Mo 0.06 2.35 -1.12; Si -2.24 -1.12 -1.46; Mo -2.25 1.26 -3.09; Mo 0.05 0.10 -5.08; Si 0.05 2.36 -3.71; Si 0.43 -0.02 0.31; Si 2.35 -1.06 -1.48; Mo 2.33 1.24 -3.08; Si -2.09 1.20 -0.45; Si -2.21 -1.03 -4.32; Si 2.30 -1.03 -4.32"}}, {"site_under_the_outermost_atoms_Å": 4.4, "the_guest_lies": "in the site", "formation_energy_eV": {"rev-vdW-DF2": 1.57, "RPBE": 1.56, "BEEF-vdW": 1.6, "r²SCAN+rVV10": 1.68, "range": "0.12 eV, 7% of their mean size", "signs": "agree"}, "in_rev-vdW-DF2": {"move_off_the_site_Å": 0.49, "height_over_the_clean_face's_outermost_atoms_Å": -3.86, "nearest_neighbours_Å": {"Mo": [2.53, 2.61, 2.78, 2.78, 3.11], "Si": [2.66, 2.66, 2.76, 2.82, 2.85, 2.85, 2.92]}, "bader_charge_e": 0.85, "largest_move_of_a_film_atom_Å": 0.48, "it_and_its_neighbours_Å": "Ta 0.00 0.00 -3.86; Mo 0.00 2.39 -3.01; Mo 0.00 -2.48 -3.06; Si 2.32 -1.28 -3.74; Si -2.32 -1.28 -3.73; Si 0.00 -0.04 -1.10; Mo 2.28 1.07 -5.03; Mo -2.28 1.07 -5.03; Si 0.00 2.15 -5.68; Si 2.24 1.05 -2.45; Si -2.24 1.05 -2.46; Si 0.00 -2.31 -5.65; Mo 0.00 -0.07 -6.98"}}], "run_times": ["rev-vdW-DF2 single points on a crystal at several volumes in VASP, 3 runs (1 to 3 atoms): 395 to 444 s each on 16 vCPUs (AMD EPYC).", "RPBE single points on a crystal at several volumes in VASP, 3 runs (1 to 3 atoms): 23 to 72 s each on 16 vCPUs (AMD EPYC).", "BEEF-vdW single points on a crystal at several volumes in VASP, 3 runs (1 to 3 atoms): 386 to 454 s each on 16 vCPUs (AMD EPYC).", "r²SCAN+rVV10 single points on a crystal at several volumes in VASP, 3 runs (1 to 3 atoms): 97 to 568 s each on 16 vCPUs (AMD EPYC).", "a search with the learned potential PET-MAD, 5 runs (68 atoms): 63 to 102 s each on 16 vCPUs (AMD EPYC, Intel Xeon).", "rev-vdW-DF2 relaxation of a slab in VASP, with the learned potential PET-MAD choosing the steps, 8 runs (68 atoms): 560 to 933 s each on 16 vCPUs (AMD EPYC, Intel Xeon).", "rev-vdW-DF2 single point on a slab in VASP, with Bader's charges by critic2, 6 runs (68 atoms): 340 to 916 s each on 16 vCPUs (AMD EPYC).", "RPBE, BEEF-vdW and r²SCAN+rVV10 single points on a slab in VASP, 5 runs (68 atoms): 1,937 to 4,051 s each on 16 vCPUs (AMD EPYC, Intel Xeon).", "rev-vdW-DF2 test for spin in VASP, 5 runs (68 atoms): 917 to 5,064 s each on 16 vCPUs (AMD EPYC, Intel Xeon)."]}